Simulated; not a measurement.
{"formula": "CuMg2GaSe4", "space_group": "I-42m", "property": "point defect", "of": {"defect": "Se vacancy"}, "method": {"name": "HSE06 supercell at one k-point, with the atoms held where r²SCAN left them after a search in PBEsol, and corrected for its size", "program": "VASP 6.6.1, with our DFT code for the band gap and the permittivities, and pydefect 0.10.1 for the correction", "known_error": "Seven anion vacancies' levels were 0.5 eV from measured ones on average."}, "notes": ["Charges from +2 to −4 were calculated, in a supercell of 48 atoms whose images lie 10.8 Å apart. There, at one mean-value k-point, away from Γ, VASP relaxed 20 defect structures with PBEsol, and then, with r²SCAN, the best at each charge that the defect held. A relaxation stops, often at its first step in the second functional, once it is predicted to gain under 4 meV more in the first or 8 meV in the second, and that gain is counted. One that runs out of steps may have up to 50 meV left. The size correction (after Kumagai and Oba) uses a static permittivity of 8.4 to 8.6 by axis.", "The remaining notes are on the crystal's structure and ground state.", "r²SCAN puts Cu's and Ag's filled d levels too high, so such a compound's gap is typically 0.6 to 1.1 eV too narrow, and can close."], "values": {"host_band_gap_eV": 2.21, "stable_charges": [2, 0], "transition_levels": [{"charges": "+2/0", "above_valence_band_eV": 0.85, "below_conduction_band_eV": 1.36}]}, "structure": {"cell": {"a": 5.779, "c": 11.509}, "sites": [["Cu", "2a", 0, 0, 0], ["Mg", "4d", 0, 0.5, 0.25], ["Ga", "2b", 0, 0, 0.5], ["Se", "8i", 0.2481, 0.2481, 0.3837]], "relaxed_in": "r²SCAN", "starting_structure": "a calculated one, made by putting other elements into a structure from the Materials Project or the Crystallography Open Database and relaxing it with the learned potential PET-OMat"}, "ground_state": {"method": "r²SCAN", "program": "our DFT code", "energy_above_hull_meV_per_atom": 30, "magnetic_order": "none"}, "notes_on_the_results": {"notes": ["VASP then ran HSE06 on five of the defect's structures and on the perfect cell, with the atoms held. Those are the states that were stable in r²SCAN or might become so, and the hybrid hasn't tested any other charge. The valence-band top is the perfect cell's highest level, moved by r²SCAN's step from its k-point to the true top, and the gap of 2.2 eV is HSE06's by our DFT code.", "As the Fermi level rises through the gap, the defect's charge goes from +2 to 0. (+2/0) lies 0.85 eV above the valence-band top and 1.36 eV below the conduction-band bottom. It takes more than one electron at once (negative U), and there the charge +1 lies 0.60 eV higher. No negative state was found to be stable in the gap (though the crossing (0/−1) lies only 0.26 eV inside the conduction band).", "Counting from the valence-band top, the study from r²SCAN's energies, in the same gap, has (+2/0) at 0.79 eV.", "At a charge of +2, its nearest Ga (at first 2.43 Å away) moves about 0.7 Å outwards, its nearest Cu (at first 2.46 Å away) moves about 0.65 Å outwards, and its 2 nearest Mg (at first 2.56 Å away) move about 0.65 Å outwards. At a charge of 0, its nearest Ga (at first 2.43 Å away) moves about 0.55 Å inwards, its nearest Cu (at first 2.46 Å away) moves about 0.65 Å outwards, and its 2 nearest Mg (at first 2.56 Å away) move about 0.2 Å inwards."]}, "run_times": {"this_property": ["Our DFT code, r²SCAN single point (8 atoms, 75 k-points): 12 s on 4 vCPUs (Intel Xeon Platinum 8488C).", "Our DFT code, HSE06 single point with band energies (8 atoms, 75 k-points, bands at 2 k-points): 62 s on 16 vCPUs (AMD EPYC).", "Our DFT code, r²SCAN single point with band energies (8 atoms, 5×5×5 k-mesh, bands at 4 k-points): 7 s on 4 vCPUs (Intel Xeon 6975P-C).", "Our DFT code, r²SCAN DFPT Γ-point phonons, permittivity and Born charges with their ground state (8 atoms, 147 k-points, further k-points of its own for the field's response): 2.2 min on 4 vCPUs (Intel Xeon 6975P-C).", "pydefect, finite-size charge corrections, 28 runs: 2 to 3 s each on 4 vCPUs (AMD EPYC), summing to 58 s.", "Its runs, timed or not, include those on the perfect crystal, and the semilocal search for the defect's structures."]}}